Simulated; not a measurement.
{"formula": "Rb4PrHo3Se8", "space_group": "R-3m", "property": "refractive index and optical absorption", "method": {"name": "r²SCAN+rVV10 by independent particles, moved to HSE06's gap, without excitons, local fields, phonons or spin–orbit coupling", "program": "our DFT code", "known_error": "We have no test with 4f electrons held in the core, and in our tests on 54 other crystals with direct gaps over 1.2 eV, it missed the refractive index measured below the gap by 3% on average."}, "notes": ["The 4f electrons of Pr and Ho are held in the core, so every transition from or to them is missing, and the real crystal can absorb light below these onsets.", "The onsets share the error of HSE06's gap. In our tests on six semiconductors with 4f electrons in the core, HSE06's gap was narrower than the measured one, mostly an edge of absorption, by 0.35 eV on average and by up to 0.6.", "The remaining notes are on the crystal's structure and ground state.", "Pr and Ho are calculated as trivalent, with their 4f electrons held in the core, so those moments and levels are left out. Their PAW files are pslibrary's, regenerated with an added f projector that was set by agreement with VASP.", "The gap in r²SCAN+rVV10 is usually too narrow, but the 4f levels that are left out, above all Pr's and Tb's, can really lie inside a wide gap, and make the real one narrower still."], "values": {"refractive_index_at_long_wavelengths": 2.27, "electronic_permittivity": 5.17, "refractive_index_at_589_nm": 2.42, "refractive_index_at_589_nm_by_polarisation": {"across c": 2.47, "along c": 2.32}, "birefringence_at_long_wavelengths": 0.112, "birefringence_at_589_nm": 0.158, "abbe_number": null, "onset_of_direct_absorption_at_1_per_μm_eV": 3.3, "onset_above_band_gap_eV": 0.63, "onset_of_direct_absorption_at_10_per_μm_eV": 3.46, "direct_absorption_at_589_nm_per_μm": 0, "efficiency_of_an_ideal_solar_cell_0.5_μm_thick_by_direct_absorption_percent": 2.9}, "structure": {"cell": {"a": 8.441, "c": 23.702}, "sites": [["Rb", "3a", 0, 0, 0], ["Rb", "9e", 0.5, 0, 0], ["Pr", "3b", 0, 0, 0.5], ["Ho", "9d", 0.5, 0, 0.5], ["Se", "6c", 0, 0, 0.2317], ["Se", "18h", 0.1615, 0.8385, 0.1002]], "relaxed_in": "r²SCAN+rVV10", "starting_structure": "a calculated one from the Alexandria database"}, "ground_state": {"method": "r²SCAN+rVV10", "program": "our DFT code", "energy_above_hull_meV_per_atom": 6, "magnetic_order_without_4f_moments": "none"}, "notes_on_the_results": {"notes": ["Every transition is moved up by 0.47 eV, which makes the least direct gap 2.67 eV, as in HSE06. That is also its band gap. The calculated cell is nearly 4 copies of a smaller one, whose bands it folds together, so the least direct gap here may be an indirect gap of that smaller cell.", "The transition across r²SCAN+rVV10's least direct gap, at Γ in this cell's folded zone, is weak: its Kane energy 2|p|²/m is 0.04 eV, as a mean over polarisations (0.06 across c and 0.00 along c). Several states lie at each end, and the Kane energy is summed over those at one end. The first transition at that point whose mean Kane energy is 1 eV or more lies 0.65 eV higher.", "Direct absorption that is under 1 per μm, but can still matter in a thick piece, begins at the least direct gap of 2.67 eV.", "The polarisations' onsets lie close together: their spread, from where one reaches 1 per μm to where all do, is 0.07 eV.", "Up to 10 eV, the mean ε₂, smoothed by 0.1 eV, has peaks of 8.0 at 4.0 eV and 7.9 at 6.4 eV.", "The mean index rises by 0.1358 from 656 to 486 nm, for an Abbe number of 10.5, which doesn't count, since the crystal absorbs at or near those wavelengths.", "Sunlight (AM1.5G) offers 4.3 mA/cm² above the band gap of 2.67 eV, of which a film 500 nm thick on a mirror, with no reflection at its front, absorbs 1.3. With only the radiative loss of a perfect absorber with that gap, a film's efficiency would be 2.9%."]}, "run_times": {"this_property": ["Our DFT code, HSE06 single point with band energies (16 atoms, 25 k-points, bands at 2 k-points): 2.5 min on 16 vCPUs (Intel Xeon).", "Our DFT code, r²SCAN+rVV10 single point with independent-particle optics (16 atoms, 50 k-points, 210 bands, k·p interpolation between the k-points): 3.5 min on 4 vCPUs (Intel Xeon).", "Our DFT code, r²SCAN+rVV10 single point with independent-particle optics (16 atoms, 50 k-points, 1 k-point for the optics, 51 empty bands): 84 s on 4 vCPUs (Intel Xeon).", "Together these used 60 vCPU-minutes."]}}